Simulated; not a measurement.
{"formula": "Tl2HgSnSe4", "space_group": "I-42m", "property": "surface energy and band edges", "of": {"face": "(3 0 1)", "terminations": ["Se, with TlHg at 0.64 Å, Se at 1.16 Å and TlSn at 1.89 Å beneath it as cut", "Se, with Se at 1.16 Å and TlSn at 1.89 Å beneath it as cut"]}, "method": {"name": "r²SCAN+rVV10 on a slab", "program": "dft"}, "notes": ["The cut isn't flat, but goes round some atoms.", "The cut breaks 15.6 Tl–Se (3.37 to 3.50 Å) and 2.2 Hg–Se (2.72 Å) bonds per nm², besides 1.1 Tl–Tl (3.47 Å) contacts, for the two new faces together.", "The slab's two sides differ, so its energy and stress are their means, and any pair of numbers is in the order of the terminations.", "The slab is bare and stoichiometric. A learned potential (PET-OMat) chose its cut.", "The values leave out spin–orbit coupling.", "The remaining notes are on the crystal's structure and ground state.", "Without spin–orbit coupling, a narrow gap in r²SCAN+rVV10 of a compound of Sb, Te, Hg or Tl can be too wide as well as too narrow."], "caution": "Some of these results are doubtful; see the notes after them.", "values": {"mean_surface_energy_J_per_m2": null, "ionisation_energy_eV": null, "electron_affinity_eV": null}, "structure": {"cell": {"a": 8.029, "c": 6.931}, "sites": [["Tl", "4c", 0, 0.5, 0], ["Hg", "2a", 0, 0, 0], ["Sn", "2b", 0, 0, 0.5], ["Se", "8i", 0.1749, 0.1749, 0.2681]], "relaxed_in": "r²SCAN+rVV10", "starting_structure": "a calculated one from the Materials Project", "slab": {"atoms": 64, "thickness_A": 20.0, "surface_cell": {"a": 8.03, "b": 11.85, "gamma": 109.8}}}, "ground_state": {"method": "r²SCAN+rVV10", "program": "dft", "energy_above_hull_meV_per_atom": 0, "magnetic_order": "none"}, "notes_on_the_results": {"notes": ["As cut, the slab has an electric field inside, from a polar cut or from charge that passes between its sides, and it wasn't relaxed. Another termination of this face needn't have one. Such a field tilts a slab's levels, and makes its energy depend on its thickness. So its figures are unreliable, and none is given as a value."], "on_the_method": {"known_error": "None applies, since it gives no value."}}, "run_times": {"this_property": ["The learned potential PET-OMat, first guess at the structure, which DFT may not use (8 atoms): 7 s on 4 vCPUs (AMD EPYC).", "The learned potential PET-OMat, screening and relaxations of candidate slabs, 4 runs (at most 128 atoms): from 65 s (1 face) to 6.2 min (12 faces) on 16 vCPUs (AMD EPYC), summing to 14 min.", "r²SCAN+rVV10 relaxation in a fixed cell, 2 runs (24 atoms, cell with vacuum): 27 s (12 k-points, 5 steps) and 66 s (16 k-points, 6 steps) on 16 vCPUs (AMD EPYC).", "r²SCAN+rVV10 single point, 3 runs (cell with vacuum): from 23 s (24 atoms, 20 k-points) to 2.4 min (56 atoms, 15 k-points) on 16 vCPUs (AMD EPYC), summing to 3.4 min.", "r²SCAN+rVV10 single point, 4 runs (8 atoms): from 22 s (150 k-points) to 3.0 min (1,040 k-points) on 4 vCPUs, summing to 4.8 min.", "r²SCAN+rVV10 single point (56 atoms, 40 k-points, cell with vacuum): 9 s on one H100 GPU.", "r²SCAN+rVV10 relaxation in a fixed cell (32 atoms, 16 k-points, cell with vacuum, 6 steps): 1.9 min on 4 vCPUs (AMD EPYC 9R45).", "r²SCAN+rVV10 relaxation in a fixed cell (40 atoms, 12 k-points, cell with vacuum, 6 steps): 63 s on 16 vCPUs (Intel Xeon).", "r²SCAN+rVV10 single point, 7 runs: from 24 s (32 atoms, 25 k-points, cell with vacuum) to 7.3 min (64 atoms, 35 k-points, cell with vacuum) on 16 vCPUs, summing to 24 min.", "r²SCAN+rVV10 single point, 3 runs: from 17 s (24 atoms, 6 k-points, cell with vacuum) to 28 s (24 atoms, 9 k-points, cell with vacuum) on 4 vCPUs (AMD EPYC), summing to 65 s.", "r²SCAN+rVV10 single point with band energies, 2 runs: 4 s (8 atoms, 4×4×4 k-mesh, bands at 1 k-point) and 3.6 min (32 atoms, 25 k-points, bands at 20 k-points, cell with vacuum) on 4 vCPUs.", "r²SCAN+rVV10 single point with band energies (40 atoms, 20 k-points, bands at 16 k-points, cell with vacuum): 96 s on 16 vCPUs (Intel Xeon).", "HSE06 single point with band energies (8 atoms, 4×4×4 k-mesh, bands at 2 k-points): 45 s on 16 vCPUs (AMD EPYC).", "HSE06 single point, 2 runs (24 atoms, cell with vacuum): 2.0 min (9 k-points) and 2.1 min (6 k-points) on 16 vCPUs (Intel Xeon).", "r²SCAN+rVV10 single point with band energies (8 atoms, 5×5×5 k-mesh, bands at 1 k-point): 14 s on 4 vCPUs (Intel Xeon Platinum 8488C).", "Together these used 14 vCPU-hours and 9 s of an H100.", "These runs were for 5 cuts of its faces together."]}}